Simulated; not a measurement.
{"formula": "ZnTe", "space_group": "F-43m", "property": "a dopant's or impurity's charge states, levels and formation energy", "of": {"defect": "interstitial Ni"}, "series": ["Guests between the atoms in ZnTe (F-43m)", "Ni between the atoms in different crystals"], "results": {"r²SCAN+rVV10": {"method": {"name": "r²SCAN+rVV10 supercell at one k-point, searched from several starting structures in PBEsol, corrected for its size, and set against HSE06's band edges, with the energies of the states that are stable or nearly so from a larger supercell of 128 atoms", "program": "VASP 6.6.1 for the supercells and the alignment of the band edges, and our DFT code for the host's permittivities, gap in HSE06 and competing phases, with our own scripts for the search, the relaxations and the size correction", "known_error": "As it's run here, against 10 measured levels of interstitials (all in Si or Ge), this method was 0.08 eV off on average, or 7% of the gap (18% at worst), where guessing mid-gap is 27% off. Any that it didn't find in the gap (2) count as at its edge. That passed our mark. The tests of the method as it's run here weren't blind: the calculation, and our rules for which values count, were refined after results on those cases had been seen, though nothing was fitted to them. Formation energies were checked only for 8 interstitial 3d metals in Si, and were 0.43 eV (16%) from measured ones on average, and mostly too low.", "formation_energies": "They are VASP's, all raised by 0.01 eV, which is our DFT code's difference from it on single points at a charge of 0, each with its own elements. That is because VASP's PAW files here are lighter."}, "values": {"host_band_gap_in_HSE06_eV": 2.32, "stable_charges": [1, 0], "further_charges_may_be_stable": true, "transition_levels": [{"charges": "+1/0", "above_valence_band_eV": 0.71, "below_conduction_band_eV": 1.61}], "formation_energy_with_fermi_level_at_valence_band_top_eV": {"+2": 1.11, "+1": 1.06, "0": 1.77, "-1": 4.1, "-2": 6.49}, "formation_energy_with_fermi_level_in_mid_gap_eV": 1.77, "growth_for_these_energies": {"favours_the_defect": "most", "chemical_potentials_from_elements_at_0_K_eV": {"Ni": 0.0}, "in_equilibrium_with": ["elemental Ni"]}, "unpaired_electrons": {"+1": 1, "0": 0}}, "bader_charges": {"method": "Bader's partition of r²SCAN+rVV10's density in our DFT code, on VASP's structures and spins, in units of e. They are usually much smaller than formal charges.", "by_the_cell's_charge": {"+1": {"guest": 0.18, "nearest_neighbours": [{"element": "Zn", "count": 3, "mean_charge": 0.58, "in_the_perfect_crystal": 0.6}, {"element": "Te", "count": 3, "mean_charge": -0.55, "in_the_perfect_crystal": -0.6}]}, "0": {"guest": -0.05, "nearest_neighbours": [{"element": "Zn", "count": 3, "mean_charge": 0.56, "in_the_perfect_crystal": 0.6}, {"element": "Te", "count": 3, "mean_charge": -0.57, "in_the_perfect_crystal": -0.6}]}}}, "second_code": {"method": "Our DFT code repeated the stable states in r²SCAN+rVV10 as single points on VASP's structures and spins, with its own PAW files and its own energies of the elements. It then searched each for a lower electronic state, with the spin free and the atoms held. The structures, the band edges, any change in a larger supercell and any hydrogen-like estimate are taken from the first calculation, so those aren't checked.", "levels_above_valence_band": {"(+1/0)": {"VASP_eV": 0.71, "dft_eV": 0.75, "difference_as_percent_of_the_gap": 1.7}}, "formation_energy_from_the_elements_in_mid_gap": {"VASP_eV": 1.76, "dft_eV": 1.77, "difference_as_percent": 0.6}, "search_by_charge": {"+1": "It found no state more than 0.05 eV lower.", "0": "It found no state more than 0.05 eV lower."}}, "g0w0": {"method": "Our DFT code ran G₀W₀ from r²SCAN, without spin–orbit coupling, on the host's own cell, with a k-mesh of 4×4×4, and on the defect's closed shells, with the supercell's 54 sites and one k-point. A closed shell's quasiparticle gives the level with the atoms held, and our own code corrects that for the cell's size, taking its charge as a point. VASP's energy of the relaxation that follows is added where an electron leaves, and subtracted where one arrives. A level that takes several electrons at once is the mean of its steps. These levels weren't converged in the cell's size or checked against measurements, and a d or f level can depend strongly on the functional from which G₀W₀ starts.", "host's_gap_eV": 2.53, "levels": {"(+1/0)": {"r²SCAN+rVV10's_level_as_percent_of_HSE06's_gap": 31, "doubt": "Our DFT code warned of this quasiparticle, or it mixes several of r²SCAN's orbitals.", "G₀W₀'s_level_above_its_valence_band_eV": 1.09, "as_percent_of_its_gap": 43, "steps": [{"from_charge": 0, "to_charge": 1, "G₀W₀'s_level_with_the_atoms_held_eV": 0.91, "r²SCAN+rVV10's_relaxation_energy_eV": 0.18}]}}}}, "HSE06": {"method": {"name": "HSE06 supercell at one k-point, with the atoms relaxed from where r²SCAN+rVV10 left them after a search in PBEsol, and corrected for its size, with r²SCAN+rVV10's changes of energy in a larger supercell of 128 atoms", "program": "Our DFT code, after the semilocal runs in VASP 6.6.1, with our own scripts for the search, the relaxations and the size correction", "known_error": "As it's run here, against 9 measured levels of interstitials (all in Si or Ge), this method was 0.13 eV off on average, or 12% of the gap (28% at worst), where guessing mid-gap is 26% off. Any that it didn't find in the gap (2) count as at its edge. That missed our pass mark, since it lacked over a fifth of the levels. It gave no value for 1 more. The tests of the method as it's run here weren't blind: the calculation, and our rules for which values count, were refined after results on those cases had been seen, though nothing was fitted to them."}, "values": {"host_band_gap_eV": 2.32, "stable_charges": [1, 0], "transition_levels": [{"charges": "+1/0", "above_valence_band_eV": 1.19, "below_conduction_band_eV": 1.13}], "capture_of_a_carrier": {"charge_before": 0, "captures": "hole", "zero_phonon_line_eV": 1.19, "relaxation_energy_eV": 0.28, "mean_phonon_energy_meV": 20, "huang_rhys_factor": 14.0, "classical_barrier_to_nonradiative_capture_eV": 0.73, "emission_peak_if_radiative_eV": 0.91, "emission_width_at_300_K_eV": 0.29}}}, "DD-RSH-CAM": {"method": {"name": "DD-RSH-CAM supercell at one k-point, with the atoms relaxed from where r²SCAN+rVV10 left them after a search in PBEsol, and corrected for its size, with r²SCAN+rVV10's changes of energy in a larger supercell of 128 atoms", "program": "Our DFT code, after the semilocal runs in VASP 6.6.1, with our own scripts for the search, the relaxations and the size correction", "known_error": "As it's run here, against 9 measured levels of interstitials (all in Si or Ge), this method was 0.23 eV off on average, or 20% of the gap (54% at worst), and mostly too high, where guessing mid-gap is 26% off. Any that it didn't find in the gap (2) count as at its edge. That missed our pass mark, since it lacked over a fifth of the levels. It gave no value for 1 more. The tests of the method as it's run here weren't blind: the calculation, and our rules for which values count, were refined after results on those cases had been seen, though nothing was fitted to them."}, "values": {"host_band_gap_eV": 2.81, "stable_charges": null, "transition_levels": [{"charges": "+2/+1", "above_valence_band_eV": 0.75, "below_conduction_band_eV": 2.06}, {"charges": "+1/-1", "above_valence_band_eV": null, "below_conduction_band_eV": null}], "capture_of_a_carrier": {"charge_before": 2, "captures": "electron", "zero_phonon_line_eV": 2.06, "relaxation_energy_eV": 0.14, "mean_phonon_energy_meV": null, "huang_rhys_factor": null, "classical_barrier_to_nonradiative_capture_eV": null, "emission_peak_if_radiative_eV": 1.91, "emission_width_at_300_K_eV": null}}}}, "formation_energy_from_the_elements_in_mid_gap": {"about": "The guest comes from its element at 0 K, and any atom that it replaces returns to its own, so no compound limits their chemical potentials. The Fermi level is in the middle of HSE06's gap, and each method has its own lowest charge there. The elements have r²SCAN's structures and magnetic orders in each method, but for weak moments and moves worth under 0.05 eV, and any change that r²SCAN found in a larger supercell is added in each. Unless it's noted otherwise, the r²SCAN and rev-vdW-DF2 values are VASP's, shifted by our DFT code's difference from it on single points in r²SCAN. The HSE06 value comes from the same code and supercells as its levels, with no dispersion forces. The rev-vdW-DF2 value comes from single points in VASP on r²SCAN's structures and spins, at each charge within 0.5 eV of the lowest in r²SCAN. HSE06's and rev-vdW-DF2's formation energies haven't been checked against measurements. The charge in mid-gap is 0 in r²SCAN+rVV10, +1 in HSE06, 0 in rev-vdW-DF2. HSE06's value rests on elemental Ni, and a hybrid is poorly suited to a magnetic metal.", "r²SCAN+rVV10": {"program": "VASP, shifted towards our DFT code", "charge": 0, "energy_eV": 1.77}, "HSE06": {"program": "our DFT code", "charge": 1, "energy_eV": 1.47, "by_charge_with_fermi_level_at_valence_band_top_eV": {"+1": 0.31, "0": 1.5}}, "rev-vdW-DF2": {"program": "VASP, shifted towards our DFT code", "charge": 0, "energy_eV": 1.63}, "agreement": {"on_the_sign": "they agree", "spread_eV": 0.3, "spread_as_percent_of_the_mean_size": 18}}, "explaining_quantities": {"about": "These are for the first supercell, and the charges that came out stable, except those whose energy is only an estimate. Each functional relaxes from the last one's structure, and stops once it's predicted to gain under 8 meV more (16 in r²SCAN, after its first step), so distances may be a few hundredths of an Å off its own minimum, or still the last one's. One k-point can split bonds that should be equal, by as much as 6% for a soft centre in a narrow gap, and so a splitting of that size doesn't show a real distortion. A guest's move off its site may be false too. Orbitals are Kohn–Sham ones at the supercell's one k-point, which misses the band edges, and count from that functional's own valence-band top with no correction for the cell's charge, so they aren't transition levels. The nearest atoms needn't all be bonded.", "host_band_edges_on_r²SCAN+rVV10's_structure_with_the_mean_potentials_aligned": {"r²SCAN+rVV10": {"valence_band_top_eV": 0.0, "conduction_band_bottom_eV": 1.84}, "HSE06": {"valence_band_top_eV": -0.28, "conduction_band_bottom_eV": 2.05}}, "host_static_permittivity_in_r²SCAN_principal_values": [10.3, 10.3, 10.3], "r²SCAN+rVV10": {"moments_and_shares": "within VASP's atomic spheres", "by_charge": {"+1": {"nearest_atoms_Å": {"Te": [2.54, 2.55, 2.59], "Zn": [2.59, 2.6, 2.6]}, "largest_move_of_a_host_atom_Å": 0.15, "the_cell's_moment_μB": 1, "moment_on_the_guest_μB": 0.71, "highest_filled_orbital": {"eV": -0.03, "percent_on_the_guest": 85}, "lowest_empty_orbital": {"eV": 0.56, "percent_on_the_guest": 72}}, "0": {"no_atom_moved_in_this_functional": true, "nearest_atoms_Å": {"Zn": [2.51, 2.52, 2.53], "Te": [2.55, 2.56, 2.56]}, "largest_move_of_a_host_atom_Å": 0.08, "the_cell's_moment_μB": 0, "highest_filled_orbital": {"eV": 0.59, "percent_on_the_guest": 94}, "lowest_empty_orbital": {"eV": 2.54, "percent_on_the_guest": 9}}}}, "HSE06": {"moments_and_shares": "Hirshfeld's and Voronoi's, in our DFT code", "by_charge": {"+1": {"nearest_atoms_Å": {"Te": [2.56, 2.57, 2.6], "Zn": [2.63, 2.63, 2.63]}, "largest_move_of_a_host_atom_Å": 0.16, "the_cell's_moment_μB": 1, "moment_on_the_guest_μB": 0.88, "highest_filled_orbital": {"eV": -0.14, "percent_on_the_guest": 1}, "lowest_empty_orbital": {"eV": 2.18, "percent_on_the_guest": 61}}, "0": {"no_atom_moved_in_this_functional": true, "nearest_atoms_Å": {"Zn": [2.51, 2.52, 2.53], "Te": [2.55, 2.56, 2.56]}, "largest_move_of_a_host_atom_Å": 0.08, "the_cell's_moment_μB": 0, "highest_filled_orbital": {"eV": 0.39, "percent_on_the_guest": 47}, "lowest_empty_orbital": {"eV": 3.08, "percent_on_the_guest": 9}}}}, "DD-RSH-CAM": {"moments_and_shares": "Hirshfeld's and Voronoi's, in our DFT code", "by_charge": {"+2": {"is_settled": false, "nearest_atoms_Å": {"Te": [2.65, 2.67, 2.67, 2.7], "Zn": [3.06, 3.07, 3.1, 3.25, 3.25, 3.28]}, "largest_move_of_a_host_atom_Å": 0.26, "the_cell's_moment_μB": 2, "moment_on_the_guest_μB": 1.84, "highest_filled_orbital": {"eV": -0.19, "percent_on_the_guest": 0}, "lowest_empty_orbital": {"eV": 2.55, "percent_on_the_guest": 22}}, "+1": {"is_settled": false, "nearest_atoms_Å": {"Te": [2.61, 2.61, 2.61], "Zn": [2.63, 2.65, 2.65]}, "largest_move_of_a_host_atom_Å": 0.16, "the_cell's_moment_μB": 1, "moment_on_the_guest_μB": 1.04, "highest_filled_orbital": {"eV": -0.13, "percent_on_the_guest": 2}, "lowest_empty_orbital": {"eV": 3.18, "percent_on_the_guest": 20}}, "-1": {"is_settled": false, "nearest_atoms_Å": {"Zn": [2.46], "Te": [2.61, 2.61, 2.64, 2.64]}, "largest_move_of_a_host_atom_Å": 2.58, "the_cell's_moment_μB": 1, "moment_on_the_guest_μB": 0.93, "highest_filled_orbital": {"eV": 1.72, "percent_on_the_guest": 3}, "lowest_empty_orbital": {"eV": 3.44, "percent_on_the_guest": 2}}}}}, "structure": {"host": {"relaxed_in": "r²SCAN+rVV10", "relaxed_by": "our DFT code", "cell": {"a": 6.081}, "sites": [["Zn", "4a", 0, 0, 0], ["Te", "4c", 0.25, 0.25, 0.25]], "starting_structure": "a measured one from the Crystallography Open Database"}, "defect_in_r²SCAN+rVV10": {"supercell_vectors_Å": [[9.122, 0.0, -9.122], [0.0, 9.122, -9.122], [9.122, 9.122, 0.0]], "the_16_nearest_atoms_from_the_guest_by_charge_Å": {"+1": [["Te", -2.27, -0.8, -0.81], ["Te", 0.81, -0.8, 2.28], ["Zn", -0.7, -2.39, 0.71], ["Te", 0.83, 2.31, -0.83], ["Zn", 2.41, 0.73, 0.64], ["Zn", -0.63, 0.74, -2.41], ["Te", -2.21, 2.26, 2.22], ["Zn", -3.77, 0.78, 0.73], ["Zn", -0.72, 0.77, 3.78], ["Zn", -0.71, 3.81, 0.73], ["Te", 0.83, -3.85, -0.84], ["Te", 3.89, -0.83, -0.85], ["Te", 0.84, -0.83, -3.89], ["Zn", 2.36, -2.33, -2.36], ["Te", 3.87, 2.23, 2.21], ["Te", -2.22, -3.86, 2.22]], "0": [["Zn", -0.71, -2.3, 0.72], ["Zn", 2.3, 0.73, 0.7], ["Zn", -0.71, 0.72, -2.32], ["Te", 0.77, -0.75, 2.32], ["Te", -2.32, -0.76, -0.78], ["Te", 0.76, 2.31, -0.78], ["Te", -2.26, 2.26, 2.25], ["Zn", -3.8, 0.77, 0.75], ["Zn", -0.76, 0.78, 3.81], ["Zn", -0.76, 3.82, 0.75], ["Zn", 2.3, -2.3, -2.31], ["Te", 0.79, -3.83, -0.8], ["Te", 3.83, -0.79, -0.8], ["Te", 0.79, -0.79, -3.85], ["Te", 3.81, 2.25, 2.23], ["Te", -2.24, -3.81, 2.23]]}}}, "notes": {"on all the methods": ["Charges from +4 to −2 were calculated, in a supercell of 54 atoms whose images lie 12.9 Å apart. There, at one mean-value k-point, away from Γ, VASP relaxed 103 defect structures with PBEsol, and then, with r²SCAN+rVV10, the best at each charge that the defect held. A relaxation stops, often at its first step in the second functional, once it is predicted to gain under 4 meV more in the first or 8 meV in the second (16 after its first step), and that gain is counted. One that runs out of steps may have up to 50 meV left. The size correction (after Kumagai and Oba) uses a static permittivity of 10.3. Of the structures in PBEsol, 52 began from random places, at charges of +2, +1, 0, −1 and −2, and three of these came to no usable end. Where PBEsol left other forms near the best there, the lowest few were relaxed in r²SCAN+rVV10 too. Last, eight in PBEsol began from the best structure of a nearby charge. That stage, with its finds carried to nearby charges, lowered the first supercell's own state by 0.31 eV at +2 and 0.34 eV at −1. Since the first supercell's size can decide between close structures, one more of them, at a charge of −1, was relaxed in r²SCAN+rVV10 in a larger one too. No clearly lower state came of that.", "Only its likeliest places and some random ones were calculated, so a lower one may have been missed.", "A guest that takes a host atom's site, and leaves that atom between the others, can count as this defect too, but the search often misses such forms. The values aren't compared with those of the two as separate defects, which may cost less.", "Only the nearest neighbours are listed, so longer bonds may be left out.", "Every value leaves out spin–orbit coupling, which in r²SCAN+rVV10 narrows the host's gap by 0.27 eV (15%).", "The host was relaxed with its symmetry kept. On a coarser k-mesh that both codes took, VASP's gap with the supercell's PAW files differs from our DFT code's in HSE06 by −0.140 eV (−6.0%), and in DD-RSH-CAM by −0.109 eV (−3.9%). The conduction-band bottom is set by our DFT code's gap, so depths below it from VASP's cells would change by as much against VASP's own.", "DD-RSH-CAM's share of exact exchange comes from the electronic permittivity in r²SCAN, and wasn't made self-consistent. Fitted to the screening in the random-phase approximation on r²SCAN's bands, its inverse range is 1.19 Å⁻¹.", "The search can still miss a lower structure. In 91 settled defects of a random sample, twelve further random starting structures at each charge that they held lowered the least energy at some Fermi level by over 0.1 eV in 11, in r²SCAN's first supercell. The median of those falls was 0.4 eV (17% of the gap), and the largest 1.9 eV. Counting unstable charges too, 27 of 424 states fell by over 0.1 eV. This record's values include no such further random structures.", "At a charge of +2 and −1, the stage with random starts replaced the search's earlier state, for a gain of under 0.5 eV. That earlier state may not have gone on to any larger supercell or hybrid, where it could be the lower. ", "To scale any error here, 0.1 eV is 4.3% of this crystal's gap in HSE06. The tests and other runs of ours that the methods' notes cite mostly used earlier builds of the programs."], "on r²SCAN+rVV10": ["Aligned by the mean electrostatic potential, HSE06's valence-band top lies 0.28 eV below r²SCAN+rVV10's, and its conduction-band bottom 0.21 eV above r²SCAN+rVV10's, whose gap is 1.84 eV with the supercell's settings. Unless it is said below, a deep level stays put while those edges move, so its depth changes by that edge's shift.", "With r²SCAN+rVV10, VASP also relaxed the states that are stable or nearly so in a larger supercell, of 128 atoms whose images lie 17.2 Å apart, and corrected them likewise. That changed their energies by 0.00 eV at +2, +0.03 eV at +1, +0.03 eV at 0, +0.01 eV at −1 and +0.11 eV at −2. The results include those changes, while the structures and the relaxation that follows a capture are the first cell's. Any other charge takes the change of the nearest one that was repeated. Counting from the valence-band top, the first cell alone gave (+1/0) at 0.71 eV; (0/−2) at 2.32 eV.", "No negative state was found to be stable in the gap (though −1 misses by under 0.01 eV).", "At a charge of +1, with one unpaired electron and 78% of the atoms' spin on one Ni, it has 3 Te at 2.54 to 2.59 Å and 3 Zn at 2.60 Å. At a charge of 0, it has 3 Zn at 2.52 Å and 3 Te at 2.56 Å.", "At a charge of −2 it or the atoms near it can rearrange, but the best such structure that was found misses being stable by 0.07 eV where it comes nearest: it has 4 Zn at 2.25 to 2.39 Å and 3 Te at 2.54 to 2.60 Å, and 3 Zn atoms have moved 0.9 to 1.0 Å towards it.", "Of that relaxation, 0.05 eV is the correction for the cell's size, mostly for the ions' polarisation beyond it. The motion and its forces are only those within the cell. By the forces that set off that motion, the phonons' mean energy is 19 meV, and so the Huang–Rhys factor is 9.2. That makes the band 0.14 eV wide at half its height in the cold, and 0.23 eV at 300 K. The two states' parabolas cross 2.9 eV up, which is the classical barrier to capture without light. Any error in HSE06's gap passes into these energies. Stiff modes rule the phonons' mean energy, so the Huang–Rhys factor is a lower bound. This isn't the light of a transition within Ni's own d or f shells, which wasn't calculated. In our tests of an earlier version of this method in GaN, emission peaks were 0.15 to 0.9 eV too low, or 4 to 26% of its gap.", "Where Ni has a partly filled d or f shell, its levels are less sure, since r²SCAN misplaces such a shell. At a charge of +3 a state with one unpaired electron lay lowest in PBEsol, but had some of its charge in a band. So the one that was kept, with three unpaired electrons, may be an excited state, and that charge more stable than it seems.", "With the Fermi level at the valence-band top, the formation energy is 3.09 eV at a charge of +4. By these runs that charge is never stable, and in a larger cell the defect may not keep it.", "No formation energy is given at a charge of +3, where the spin that lay lowest in PBEsol had some of its charge in a band, so that the one that was kept may be an excited state.", "The chemical potentials rest on energies at 0 K in r²SCAN+rVV10, by our DFT code, of the elements, the host and any competing phases, each relaxed within its symmetry and searched for lower magnetic states in small cells. Those phases were picked from lists of known and predicted crystals by earlier calculations and learned potentials' estimates, so one may have been missed. Unmeasured cells that seem to be only the host with a little of the guest weren't counted."], "on HSE06": ["Our DFT code then relaxed the perfect cell and eight of the defect's structures in HSE06, on the same lattice but without dispersion forces. The perfect cell's atoms hardly moved. The valence-band top is the perfect cell's highest level, moved by HSE06's step from its k-point to the true top, and the gap of 2.3 eV is HSE06's by our DFT code.", "At each structure's end our DFT code searched for a lower electronic state, with the net spin free. The atoms were held in that search, so it can miss a state that is lower only once they have moved. For the states that count it found none more than 0.03 eV lower.", "With r²SCAN+rVV10, VASP also relaxed the states that are stable or nearly so in a larger supercell, of 128 atoms whose images lie 17.2 Å apart, and corrected them likewise. That changed their energies by 0.00 eV at +2, +0.03 eV at +1, +0.03 eV at 0, +0.01 eV at −1 and +0.11 eV at −2. HSE06 wasn't run in that cell, and its energies at those charges are given the same changes. Any other charge takes the change of the nearest one that was repeated.", "As the Fermi level rises through the gap, the defect's charge goes from +1 to 0. (+1/0) lies 1.19 eV above the valence-band top and 1.13 eV below the conduction-band bottom. No negative state was found to be stable in the gap (though the crossing (0/−1) lies only 0.06 eV inside the conduction band).", "Counting from the valence-band top, the study from r²SCAN+rVV10's energies, in the same gap, has (+1/0) at 0.71 eV.", "At a charge of +1, with one unpaired electron and 87% of the atoms' spin on one Ni, it has 3 Te at 2.56 to 2.60 Å and 3 Zn at 2.63 Å. At a charge of 0, it has 3 Zn at 2.52 Å and 3 Te at 2.56 Å.", "At a charge of −2 it can rearrange, but the best such structure that was found misses being stable by 0.42 eV where it comes nearest: it has 4 Zn at 2.24 to 2.39 Å and 3 Te at 2.53 to 2.61 Å, and 3 Zn atoms have moved 0.9 to 1.0 Å towards it.", "In HSE06 some of the charge is in a band at a charge of +4 and +3, so those are left out.", "The defect's own relaxation in HSE06 gained 0.05 eV at +2, 0.03 eV at +1, 0.00 eV at 0, 0.02 eV at −1 and 0.01 eV at −2.", "At a charge of 0 the defect can capture a hole from the valence-band top, which frees 1.19 eV. The atoms then move, by 2.6 amu^½ Å in mass-weighted distance, and give 0.28 eV to phonons, so the emission peaks at 0.91 eV. Of that relaxation, 0.08 eV is the correction for the cell's size, mostly for the ions' polarisation beyond it. The motion and its forces are only those within the cell. By the forces that set off that motion, the phonons' mean energy is 20 meV, and so the Huang–Rhys factor is 14. That makes the band 0.18 eV wide at half its height in the cold, and 0.29 eV at 300 K. The two states' parabolas cross 0.73 eV up, which is the classical barrier to capture without light. Any error in HSE06's gap passes into these energies. Stiff modes rule the phonons' mean energy, so the Huang–Rhys factor is a lower bound. This isn't the light of a transition within Ni's own d or f shells, which wasn't calculated. This hybrid's light, as it's calculated here, wasn't checked against measurement.", "Where Ni has a partly filled d or f shell, its levels are less sure, since its starting structures and spins come from semilocal functionals, and a hybrid too can misplace such a shell."], "on DD-RSH-CAM": ["Our DFT code then relaxed the perfect cell and eight of the defect's structures in DD-RSH-CAM, on the same lattice but without dispersion forces. The perfect cell's atoms hardly moved. The valence-band top is the perfect cell's highest level, moved by DD-RSH-CAM's step from its k-point to the true top, and the gap of 2.8 eV is DD-RSH-CAM's by our DFT code. DD-RSH-CAM's share of exact exchange falls from 100% at short range to 13% at long range, which is the inverse of the crystal's electronic permittivity, and is half way between at 0.4 Å.", "At each structure's end our DFT code searched for a lower electronic state, with the net spin free. The atoms were held in that search, so it can miss a state that is lower only once they have moved. At a charge of 0 it found a state 0.14 eV lower, with a net moment of 2.0 μB, which isn't counted, since its own run didn't finish.", "With r²SCAN+rVV10, VASP also relaxed the states that are stable or nearly so in a larger supercell, of 128 atoms whose images lie 17.2 Å apart, and corrected them likewise. That changed their energies by 0.00 eV at +2, +0.03 eV at +1, +0.03 eV at 0, +0.01 eV at −1 and +0.11 eV at −2. DD-RSH-CAM wasn't run in that cell, and its energies at those charges are given the same changes. Any other charge takes the change of the nearest one that was repeated.", "As the Fermi level rises through the gap, the defect's charge seems to go from +2 to +1, then −1. (+2/+1) lies 0.75 eV above the valence-band top and 2.06 eV below the conduction-band bottom. (+1/−1) isn't settled: at a charge of 0, a further electron may well be held like the one before it, but this method can't show by how much. Whatever that state's energy, the charges +1 and −1 cross 2.21 eV above the valence-band top and 0.59 eV below the conduction-band bottom, so the donor level is at least that deep. The charge of −1 may not be stable at all, since the state at a charge of 0 may lie lower.", "Counting from the valence-band top, the study from r²SCAN+rVV10's energies, in HSE06's gap of 2.3 eV, has (+1/0) at 0.71 eV.", "At a charge of +2, with two unpaired electrons and 92% of the atoms' spin on one Ni, it has 4 Te at 2.65 to 2.70 Å and 3 Zn at 3.06 to 3.10 Å. At a charge of +1, with one unpaired electron and 95% of the atoms' spin on one Ni, it has 3 Te at 2.61 Å and 3 Zn at 2.65 Å. At a charge of −1, with one unpaired electron and 82% of the atoms' spin on one Ni, it has 1 Zn at 2.46 Å and 4 Te at 2.61 to 2.64 Å, and one Zn atom has moved 2.6 Å away from it.", "In DD-RSH-CAM some of the charge is in a band at a charge of +4 and +3, so those are left out.", "The defect's own relaxation in DD-RSH-CAM gained 0.11 eV at +2, 0.11 eV at +1, 0.01 eV at 0, 0.17 eV at −1 and 0.03 eV at −2.", "At a charge of +2 the defect can capture an electron from the conduction-band bottom, which frees 2.06 eV. The atoms then move, by 8.8 amu^½ Å in mass-weighted distance, and give 0.14 eV to phonons, so the emission peaks at 1.91 eV. Of that relaxation, 0.04 eV is the correction for the cell's size, mostly for the ions' polarisation beyond it. The motion and its forces are only those within the cell. Any error in DD-RSH-CAM's gap passes into these energies. So this capture's relaxation probably includes a step from one well to another, which one pair of parabolas doesn't describe, and no phonon energy, Huang–Rhys factor, barrier or width is given. This isn't the light of a transition within Ni's own d or f shells, which wasn't calculated. This hybrid's light, as it's calculated here, wasn't checked against measurement.", "Where Ni has a partly filled d or f shell, its levels are less sure, since its starting structures and spins come from semilocal functionals, and a hybrid too can misplace such a shell.", "These further numbers aren't settled. By DD-RSH-CAM's own states, at +4, +3, +2, +1, 0, −1 and −2, (+1/0) lies 0.18 eV inside the conduction band.", "At a charge of −1 it has in effect taken one Zn's site in the first supercell, so the atom without a site is the host's."]}, "run_times": ["HSE06 single point, with a search for lower states, in our DFT code, 2 runs (54 to 55 atoms): 549 to 6,721 s each on 8 vCPUs (Intel Xeon).", "HSE06 relaxation, with a search for lower states, in our DFT code, 9 runs (54 to 55 atoms): 258 to 6,653 s each on 8 vCPUs (Intel Xeon).", "HSE06 band edges of the host in our DFT code (2 atoms): 20 s on 16 vCPUs (AMD EPYC).", "DD-RSH-CAM single point, with a search for lower states, in our DFT code, 2 runs (54 to 55 atoms): 678 to 3,221 s each on 8 vCPUs (AMD EPYC, Intel Xeon).", "DD-RSH-CAM relaxation, with a search for lower states, in our DFT code, 10 runs (54 to 55 atoms): 323 to 33,518 s each on 8 vCPUs (Intel Xeon).", "DD-RSH-CAM band edges of the host in our DFT code (2 atoms): 23 s on 16 vCPUs (AMD EPYC).", "HSE06 single point of a reference in our DFT code (1 atoms): 94 s on 8 vCPUs (AMD EPYC).", "r²SCAN+rVV10 single point, with a search for lower states, in our DFT code, 3 runs (54 to 55 atoms): 51 to 319 s each on 8 vCPUs (AMD EPYC, Intel Xeon).", "r²SCAN+rVV10 single point of a reference in our DFT code (1 atoms): 5 s on 8 vCPUs (AMD EPYC).", "G₀W₀ of the host in our DFT code (2 atoms): 17 s on 16 vCPUs (Intel Xeon).", "G₀W₀ of a doped supercell in our DFT code (55 atoms): 98 s on 16 vCPUs (AMD EPYC)."]}